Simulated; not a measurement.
{"formula": "Ti3AuH3", "space_group": "Pm-3n", "property": "surface energy and work function", "of": {"face": "(1 0 0)", "terminations": ["Ti2AuH2, with TiH at 1.32 Å beneath it as cut", "TiH, with Ti2AuH2 at 1.32 Å beneath it as cut"]}, "method": {"name": "r²SCAN on a slab", "program": "dft", "known_error": "In our r²SCAN tests, work functions were 0.2 eV too low on average and up to 0.7 (37 faces of 16 crystals), and five elements' mean surface energies within 21% of measurement; compounds' are untested."}, "notes": ["The surface stress is rough: in our test on one face of a metal, it went from 0.8 to 1.9 N/m with the mesh and the thickness.", "The cut breaks 32.4 Ti–Ti (2.63 to 3.23 Å), 21.6 Ti–Au (2.95 Å) and 14.4 Ti–H (1.86 Å) bonds per nm², for the two new faces together.", "The slab's two sides differ, so its energy and stress are their means, and any pair of numbers is in the order of the terminations.", "The slab is bare and stoichiometric. A learned potential (PET-OMat) chose its cut and starting positions, from which r²SCAN relaxed it, with its middle held. A reconstruction may have been missed, and no other thickness was tried.", "The values leave out spin–orbit coupling."], "values": {"mean_surface_energy_J_per_m2": 2.14, "work_function_eV": [4.03, 3.48], "mean_tensile_surface_stress_averaged_over_directions_N_per_m": 1.4, "outer_atoms_move_out_from_slab_middle_A": [{"Ti": -0.18, "Au": -0.23, "H": 0.48}, {"Ti": -0.12, "H": -0.01}]}, "structure": {"cell": {"a": 5.269}, "sites": [["Ti", "6c", 0.25, 0, 0.5], ["Au", "2a", 0, 0, 0], ["H", "6d", 0.25, 0.5, 0]], "relaxed_in": "r²SCAN", "starting_structure": "a calculated one from the Materials Project", "slab": {"atoms": 28, "thickness_A": 10.5, "surface_cell": {"a": 5.27, "b": 5.27, "gamma": 90.0}}}, "ground_state": {"method": "r²SCAN", "program": "dft", "energy_above_hull_meV_per_atom": 0, "magnetic_order": "none"}, "notes_on_the_results": {"notes": ["Another cut of this face gives 2.08 J/m²."]}, "run_times": {"this_property": ["The learned potential PET-OMat, first guess at the structure, which DFT may not use (14 atoms): 13 s on 4 vCPUs (AMD EPYC).", "The learned potential PET-OMat, screening and relaxations of candidate slabs, 3 runs (at most 112 atoms): from 61 s (1 face) to 2.4 min (8 faces) on 16 vCPUs, summing to 4.5 min.", "r²SCAN relaxation in a fixed cell, 5 runs (cell with vacuum): from 26 s (28 atoms, 49 k-points, 5 steps) to 1.7 min (70 atoms, 20 k-points, 11 steps) on 16 vCPUs (AMD EPYC), summing to 4.2 min.", "r²SCAN single point, 6 runs: from 18 s (28 atoms, 832 k-points) to 76 s (56 atoms, 64 k-points, cell with vacuum) on 16 vCPUs (AMD EPYC), summing to 4.7 min.", "r²SCAN single point, 3 runs (14 atoms): from 25 s (1,573 k-points) to 2.1 min (1,488 k-points) on 4 vCPUs (AMD EPYC), summing to 3.7 min.", "Together these used 3.8 vCPU-hours.", "These runs were for 5 cuts of its faces together."]}}